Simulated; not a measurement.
{"title": "Electromigration barriers: the Ni adatom on NiSi2(311)", "crystal": {"formula": "NiSi2", "structure": "fluorite", "space group": "Fm-3m (225)", "note": "Which defect holds an excess of Si is unsure. ", "r²SCAN conventional cell's edges in Å, and its angles": [5.386, 5.386, 5.386, 90.0, 90.0, 90.0]}, "face": "An ideal cut, bare and relaxed, with no search for a reconstruction or segregation. It has Si outermost. Of this plane's 3 ideal cuts it's the lowest in r²SCAN, at the exact composition. Those cuts are all between whole layers. A face with only part of its top layer wasn't among them, and can be lower.", "method": "Plane-wave PAW DFT, in a periodic slab of 85 atoms, 8.8 Å thick, with its lowest layers held, about 15 Å of vacuum and a dipole correction, at the perfect crystal's lattice at 0 K, with no spin–orbit coupling or zero-point energy. The learned potential PET-MAD proposed the starting structures, and gives none of the values. Structures and vibrations are r²SCAN's, without spin, with 0.25 eV of Gaussian smearing and k-points about 0.25 Å⁻¹ apart. Energies are single points on an interpolated mesh that is twice as fine, extrapolated from 0.15 eV of smearing to none, each with a search for lower electronic and magnetic states at 0.27 Å⁻¹. PBEsol and RPBE take those structures, scaled to their own volumes of the crystal. The smooth cutoff's middle is 480 eV in r²SCAN and 360 eV in the others. The vibrations of form 3, form 2, form 5 and the saddle of hop 1 were run separately, in 36 minutes on an H100, and aren't among its listed runs.", "lab_check": "This method missed its lab check. The main method differed from 11 measured barriers of a metal's own adatom, on faces of Al, Cu, Ir, Rh and W, by 22% on average (9 too high), and gave no value for 1 more. Our limit for passing is 20%. Vacancies, formation energies and compounds' faces are unchecked.", "our_tests": "In r²SCAN, on pure metals, larger slabs moved 47 defects' easiest barriers on average by 5% of their mean size (0.29 eV at most, and 8 by over 10%), their formation energies by 10% (0.22 eV, and 22), and 39 activation energies by 4% (0.28 eV, and 7). Denser k-points moved barriers and activation energies by under 1% on average, and δD's prefactor by up to twofold. Compounds' faces weren't tested so. A search can miss a lower form or route. ", "about": "As this defect travels it carries 1 Ni atom with it. A migration barrier is the highest saddle of the lowest route found on which the defect advances without end, over the lowest form that has the same atoms, which needn't lie on that route. How much it carries depends on its number too, so the activation energy adds its formation energy, with atoms taken from or given to the bulk. That is an effective energy at 300 °C, with the chemical potentials that the bulk's single defects set at the exact composition. δD is its number per area in equilibrium, with its vibrations' entropy, times its diffusion coefficient and an atom's volume, on a terrace with no steps or thermal expansion. Neither δD nor the activation energy is given where it forms for under 0.15 eV in this slab, since a face with so cheap a defect wouldn't stay as it was cut. Rates are from classical harmonic transition-state theory, with the forms in equilibrium with each other, and are poor for barriers under about 0.15 eV. All methods use r²SCAN's vibrations of all the free atoms, in which any mode under 0.7 THz counts as that, but for a saddle's unstable one. Diffusion is that of a walk on the listed hops. A hop with no prefactor of its own takes that of r²SCAN's limiting one, and a form with no vibrations of its own takes the entropy of r²SCAN's lowest. The walk's count of parallel paths can be threefold off. The temperatures stand for a working chip, an accelerated test and the hottest step in making its wiring, at zero pressure. The current's force isn't calculated here. Lengths are in Å, volumes in Å³, charges in e and moments in μB. Bader charges are rough, and are left out where the program found their basins unstable. In r²SCAN the Ni adatom on (311) rests at 0 K as Ni on Si's site and Si adatom, which is 0.09 eV lower, and its barrier counts from there.", "search": {"about": "The potential tried the extra atom's hops, alone and in exchange with a neighbour. The defect could have at most two further misplaced atoms or empty sites, within about 5 Å, and no deeper than 1.6 Å. That width left out its displaced neighbours. A second search, from another seed, went on from the first. It sought no saddle over 7 eV. r²SCAN screened the likely hops by single points, and refined the lowest routes by climbing-image elastic bands.", "on the potential": {"forms": 32, "elastic bands": 1509}, "in r²SCAN": {"single points": 59, "relaxations": 11, "elastic bands": 9}}, "effective formation energy of its lowest form, eV": {"r²SCAN": 0.9}, "supercell": [[9.5214, -6.3158, 0.0], [9.5214, 6.3158, 0.0], [0.0, 0.0, 24.0]], "top layers of the clean face, in r²SCAN": {"Si": {"mean Bader charge": 0.23}, "Ni": {"mean Bader charge": -0.82}}, "forms, with energies over each method's lowest": [{"form": 1, "energy, eV": {"r²SCAN": 0.0, "PBEsol": 0.02, "RPBE": 0.0}, "in r²SCAN": {"parts": [{"part": "Ni on Si's site", "site's depth under the top": 0.6, "neighbours": {"Si": "2 at 2.28, 1 at 2.34, 1 at 2.42, 1 at 2.45", "Ni": "1 at 2.41, 1 at 2.42"}}, {"part": "Si adatom", "height over the top": 0.95, "straight beneath": "Si, 8.9 down", "neighbours": {"Si": "1 at 2.38, 2 at 2.40", "Ni": "1 at 2.45"}, "Bader charge": 0.15}], "the parts' distances from each other, from an antisite's lattice site": [3.79], "other atoms far off any site, with that distance": [["Si", 0.91], ["Ni"]], "structure": {"elements, in order": "Si25Ni10Si35Ni16", "positions": [[1.9043, 0.5742, 6.5], [11.4256, -1.1484, 7.312], [13.3299, -2.8708, 8.124], [11.4256, -4.5933, 8.936], [0.0, 0.0, 9.7479], [5.7128, 0.5742, 6.5], [15.2342, -1.1484, 7.312], [7.6171, 3.445, 8.124], [5.7128, 1.7225, 8.936], [3.8085, 0.0, 9.7479], [9.5214, 0.5742, 6.5], [9.5214, 5.1674, 7.312], [11.4256, 3.445, 8.124], [9.5214, 1.7225, 8.936], [7.6171, 0.0, 9.7479], [13.3299, 0.5742, 6.5], [3.8085, -1.1484, 7.312], [5.7128, -2.8708, 8.124], [13.3299, 1.7225, 8.936], [11.4256, 0.0, 9.7479], [17.1385, 0.5742, 6.5], [7.6171, -1.1484, 7.312], [9.5214, -2.8708, 8.124], [7.6171, -4.5933, 8.936], [15.2342, 0.0, 9.7479], [3.8085, 1.1483, 7.718], [11.4256, -2.2967, 9.3419], [7.6171, 1.1483, 7.718], [15.2342, -2.2967, 9.3419], [11.4256, 1.1483, 7.718], [9.5214, 4.0191, 9.3419], [15.2342, 1.1483, 7.718], [3.8085, -2.2967, 9.3419], [9.5214, -5.1675, 7.718], [7.6171, -2.2967, 9.3419], [13.3321, -1.753, 10.5466], [11.4841, -3.4689, 11.3651], [3.8088, 1.1202, 12.2779], [13.1939, -0.6617, 12.8974], [11.5318, -2.5615, 14.0078], [1.9772, 0.7626, 15.1088], [7.6225, 4.5391, 10.5681], [5.7371, 2.7882, 11.3542], [7.5882, 1.07, 12.2004], [17.2622, -0.6723, 12.8964], [15.1484, -2.9677, 14.6256], [7.7572, 2.164, 14.5998], [5.5801, 0.7586, 15.0694], [11.4256, 4.5637, 10.5341], [9.4886, 2.8275, 11.3274], [11.4006, 1.0766, 12.2199], [1.8388, -0.6973, 12.9801], [9.5835, 3.9372, 13.9366], [11.379, 2.3225, 14.5802], [9.4543, 0.502, 15.3791], [5.7131, -1.8441, 10.6302], [13.3333, 2.843, 11.3831], [15.2323, 0.8998, 12.1703], [5.691, -0.7897, 12.9885], [3.7147, -2.5165, 13.8901], [15.1998, 1.7271, 14.567], [13.5264, 0.1847, 15.2755], [9.5307, -1.7637, 10.5534], [7.6438, -3.4718, 11.3908], [9.5348, -5.2063, 12.2161], [9.5359, -0.6698, 13.0572], [7.6999, -2.4109, 13.8758], [9.4995, -3.9571, 14.6073], [16.9148, 0.2315, 15.2652], [5.7214, 5.1088, 16.2209], [1.9046, 0.5399, 10.9656], [13.3999, -2.8691, 12.5025], [9.4873, 6.32, 14.2449], [5.7042, 0.4712, 10.9612], [7.6386, 3.3737, 12.5796], [3.7715, -0.2896, 14.0878], [9.5067, 0.5247, 10.9827], [11.3649, 3.3575, 12.4458], [7.5524, -0.1139, 14.1391], [13.3013, 0.5701, 10.925], [5.7313, -3.1366, 12.7215], [11.436, -0.0297, 14.261], [17.1677, 0.5551, 10.9291], [9.6021, -2.9188, 12.5012], [15.2359, -0.7111, 13.8256], [3.7396, 2.0818, 14.4961]]}}}, {"form": 2, "energy, eV": {"r²SCAN": 0.07, "PBEsol": 0.0, "RPBE": 0.11}, "in r²SCAN": {"parts": [{"part": "Ni on Si's site", "site's depth under the top": 0.6}, {"part": "Si adatom", "height over the top": 1.21, "straight beneath": "Si, 4.3 down", "neighbours": {"Si": "1 at 2.33, 1 at 2.40, 1 at 2.42", "Ni": "1 at 2.60"}}], "the parts' distances from each other, from an antisite's lattice site": [4.34], "its vibrations' entropy over form 1's, in k": 1.8, "its share of these defects at 300 °C": 0.25}}, {"form": 3, "energy, eV": {"r²SCAN": 0.08, "PBEsol": 0.02, "RPBE": 0.15}, "in r²SCAN": {"parts": [{"part": "Ni on Si's site", "site's depth under the top": 0.6}, {"part": "Si adatom", "height over the top": 0.68, "straight beneath": "Si, 4.6 down", "neighbours": {"Si": "1 at 2.37, 2 at 2.42", "Ni": "1 at 2.47"}}], "the parts' distances from each other, from an antisite's lattice site": [2.4], "its vibrations' entropy over form 1's, in k": 2.5, "its share of these defects at 300 °C": 0.41}}, {"form": 4, "energy, eV": {"r²SCAN": 0.09, "PBEsol": 0.05, "RPBE": 0.14}, "in r²SCAN": {"parts": [{"part": "Ni adatom", "height over the top": 0.24, "straight beneath": "Si, 4.2 down", "neighbours": {"Si": "1 at 2.20, 3 at 2.23"}}]}}, {"form": 5, "energy, eV": {"r²SCAN": 0.09, "PBEsol": 0.07, "RPBE": 0.17}, "in r²SCAN": {"parts": [{"part": "Si vacancy", "site's depth under the top": 0.0}, {"part": "Si adatom", "height over the top": 0.69, "straight beneath": "Si, 4.6 down", "neighbours": {"Si": "2 at 2.45, 2 at 2.51", "Ni": "1 at 2.59"}}, {"part": "Ni adatom", "height over the top": -0.41, "straight beneath": "Si, 4.3 down", "neighbours": {"Si": "1 at 2.27, 3 at 2.35, 1 at 2.48, 1 at 2.59", "Ni": "1 at 2.58, 1 at 2.62, 1 at 2.68"}}], "dumbbell": "Si and Ni share Si's site, 2.59 Å apart. Ni and Si share Si's site, 2.59 Å apart.", "the parts' distances from each other": [4.5, 4.34, 2.59], "its vibrations' entropy over form 1's, in k": 1.8, "its share of these defects at 300 °C": 0.16}}, {"form": 6, "energy, eV": {"r²SCAN": 0.21, "PBEsol": 0.11, "RPBE": 0.21}, "in r²SCAN": {"parts": [{"part": "Ni on Si's site", "site's depth under the top": 0.6}, {"part": "Si adatom", "height over the top": 1.24, "straight beneath": "Si, 4.2 down", "neighbours": {"Si": "2 at 2.32", "Ni": "1 at 2.51, 1 at 2.60"}}], "the parts' distances from each other, from an antisite's lattice site": [2.34]}}, {"form": 7, "energy, eV": {"r²SCAN": 0.31, "PBEsol": 0.12, "RPBE": 0.37}, "in r²SCAN": {"parts": [{"part": "Ni adatom", "height over the top": -0.51, "straight beneath": "Si, 4.2 down", "neighbours": {"Si": "1 at 2.25, 2 at 2.29, 1 at 2.34, 1 at 2.39", "Ni": "1 at 2.51, 2 at 2.58"}}]}}, {"form": 8, "energy, eV": {"r²SCAN": 0.5, "PBEsol": 0.21, "RPBE": 0.43}, "in r²SCAN": {"parts": [{"part": "Ni on Si's site", "site's depth under the top": 0.6}, {"part": "Si adatom", "height over the top": 0.05, "straight beneath": "Si, 4.8 down", "neighbours": {"Si": "1 at 2.43, 2 at 2.60, 1 at 2.66", "Ni": "1 at 2.43, 2 at 2.50"}}], "the parts' distances from each other, from an antisite's lattice site": [2.55]}}], "hops, with energies likewise": [{"hop": 1, "from form": 3, "to form": 4, "moves": ["Si goes 2.3 Å, from off the sites to Si's site", "Ni goes 2.24 Å, from Si's site to off the sites"], "saddle, eV": {"r²SCAN": 0.62, "PBEsol": 0.53, "RPBE": 0.61}, "r²SCAN Vineyard prefactor from form 1, THz": 11.0}, {"hop": 2, "from form": 1, "to form": 8, "moves": ["Si goes 2.15 Å"], "saddle, eV": {"r²SCAN": 0.71, "PBEsol": 0.55, "RPBE": 0.68}}, {"hop": 3, "from form": 3, "to form": 6, "moves": ["Si goes 2.26 Å, from Si's site to off the sites", "Si goes 2.01 Å, from off the sites to Si's site"], "saddle, eV": {"r²SCAN": 0.85, "PBEsol": 0.85, "RPBE": 0.81}, "r²SCAN Vineyard prefactor from form 1, THz": 81.0}, {"hop": 4, "from form": 1, "to form": 3, "moves": ["Si goes 2.36 Å", "Si goes 0.98 Å, from off the sites to Si's site"], "saddle, eV": {"r²SCAN": 0.96, "PBEsol": 0.77, "RPBE": 0.91}, "r²SCAN Vineyard prefactor from form 1, THz": 240.0}, {"hop": 5, "from form": 3, "to form": 8, "moves": ["Si goes 2.81 Å"], "saddle, eV": {"r²SCAN": 0.99, "PBEsol": 0.76, "RPBE": 0.94}, "r²SCAN Vineyard prefactor from form 1, THz": 420.0}, {"hop": 6, "from form": 4, "to form": 7, "moves": ["Ni goes 2.76 Å", "Si swings aside and back"], "saddle, eV": {"r²SCAN": 1.39, "PBEsol": 1.25, "RPBE": 1.29}}, {"hop": 7, "from form": 7, "to form": 4, "moves": ["Ni goes 4.53 Å", "Si swings aside and back", "Si swings aside and back", "Si swings aside and back"], "saddle, eV": {"r²SCAN": 1.75, "PBEsol": 1.69, "RPBE": 1.6}, "r²SCAN Vineyard prefactor from form 1, THz": 36.0}], "directions": {"along [0-11]": {"the hops in one period of r²SCAN's route, each in some orientation and sense": [3, 3, 1, 1], "limiting hop": {"r²SCAN": 3, "PBEsol": 5, "RPBE": 3}, "migration barrier, eV": {"r²SCAN": 0.85, "PBEsol": 0.76, "RPBE": 0.81, "spread": "0.08 eV, or 10% of their mean size"}, "form 1 isn't on this route, whose barrier from its own lowest form is, in eV": {"r²SCAN": 0.77, "PBEsol": 0.83, "RPBE": 0.66}, "each method's limiting saddle over the plain Ni adatom on (311), eV": {"r²SCAN": 0.76, "PBEsol": 0.72, "RPBE": 0.66}, "activation energy, with its formation, eV": {"r²SCAN": 1.75, "PBEsol": 1.44, "RPBE": 1.16, "spread": "0.59 eV, or 40% of their mean size"}, "rates": {"r²SCAN unstable mode, i THz": 3.4, "r²SCAN Vineyard prefactor from form 1, in the fixed cell, THz": 81.0, "prefactor in a method with another limiting hop or lowest form, from r²SCAN's vibrations of those, as used, THz": {"PBEsol": 71.0}, "log10 of the passages over one such saddle each way, per second, over the number of defects in the lowest form": {"100 °C": {"r²SCAN": 2.5, "PBEsol": 3.5, "RPBE": 3.0, "spread": 1.0}, "300 °C": {"r²SCAN": 6.5, "PBEsol": 7.1, "RPBE": 6.8, "spread": 0.6}, "400 °C": {"r²SCAN": 7.6, "PBEsol": 8.1, "RPBE": 7.9, "spread": 0.5}}}, "log10 of the defect's own diffusion coefficient at 300 °C, in cm²/s": {"r²SCAN": -9.6, "PBEsol": -8.7, "RPBE": -8.9}, "log10 of δD, in cm³/s": {"100 °C": {"r²SCAN": -33.4, "PBEsol": -29.6, "RPBE": -26.5, "spread": 6.9}, "300 °C": {"r²SCAN": -25.1, "PBEsol": -22.9, "RPBE": -20.7, "spread": 4.4}, "400 °C": {"r²SCAN": -22.8, "PBEsol": -21.2, "RPBE": -19.2, "spread": 3.6}}, "limiting saddle, in r²SCAN": {"moving atoms": [{"element": "Si", "off the straight line": 0.07, "neighbours": {"Ni": "1 at 2.23, 1 at 2.32", "Si": "1 at 2.35, 1 at 2.69"}, "Bader charge": 0.27}, {"element": "Si", "off the straight line": 0.1, "neighbours": {"Si": "1 at 2.35, 2 at 2.39", "Ni": "1 at 2.45"}, "Bader charge": 0.05}], "structure": {"elements, in order": "Si25Ni10Si35Ni16", "positions": [[1.9043, 0.5742, 6.5], [11.4256, -1.1484, 7.312], [13.3299, -2.8708, 8.124], [11.4256, -4.5933, 8.936], [0.0, 0.0, 9.7479], [5.7128, 0.5742, 6.5], [15.2342, -1.1484, 7.312], [7.6171, 3.445, 8.124], [5.7128, 1.7225, 8.936], [3.8085, 0.0, 9.7479], [9.5214, 0.5742, 6.5], [9.5214, 5.1674, 7.312], [11.4256, 3.445, 8.124], [9.5214, 1.7225, 8.936], [7.6171, 0.0, 9.7479], [13.3299, 0.5742, 6.5], [3.8085, -1.1484, 7.312], [5.7128, -2.8708, 8.124], [13.3299, 1.7225, 8.936], [11.4256, 0.0, 9.7479], [17.1385, 0.5742, 6.5], [7.6171, -1.1484, 7.312], [9.5214, -2.8708, 8.124], [7.6171, -4.5933, 8.936], [15.2342, 0.0, 9.7479], [3.8085, 1.1483, 7.718], [11.4256, -2.2967, 9.3419], [7.6171, 1.1483, 7.718], [15.2342, -2.2967, 9.3419], [11.4256, 1.1483, 7.718], [9.5214, 4.0191, 9.3419], [15.2342, 1.1483, 7.718], [3.8085, -2.2967, 9.3419], [9.5214, -5.1675, 7.718], [7.6171, -2.2967, 9.3419], [13.3337, -1.7403, 10.514], [11.4195, -3.4895, 11.3463], [3.7945, 1.0912, 12.2749], [13.2905, -0.6615, 12.9625], [11.5273, -2.3886, 13.7707], [2.9745, 0.6202, 15.9238], [7.6198, 4.5279, 10.5747], [5.7254, 2.8222, 11.3509], [7.5913, 1.0377, 12.2175], [17.0795, -0.7253, 12.9688], [15.1586, -2.5914, 13.9198], [7.6461, 2.2474, 14.6445], [5.5373, 0.8376, 15.1355], [11.4251, 4.5623, 10.5531], [9.5125, 2.8178, 11.3282], [11.4147, 1.0689, 12.1709], [1.8472, -0.6937, 13.0002], [9.5595, 3.8743, 13.8851], [11.399, 2.2808, 14.5901], [9.4625, 0.5911, 15.3163], [5.7171, -1.8014, 10.5933], [13.349, 2.8356, 11.3518], [15.245, 1.0067, 12.2098], [5.7083, -0.7315, 12.9637], [3.7696, -2.5535, 13.8751], [15.2248, 2.1072, 14.6825], [13.3371, 0.5512, 15.2548], [9.525, -1.7809, 10.5717], [7.6382, -3.4884, 11.3697], [9.5467, -5.2499, 12.2089], [9.4742, -0.6678, 13.0433], [7.6347, -2.4362, 13.95], [9.3663, -4.1468, 14.5937], [17.0743, 0.47, 15.2968], [1.8466, 2.6786, 15.7954], [1.9017, 0.5366, 10.9513], [13.3357, -2.8889, 12.4127], [9.4109, 6.174, 14.1105], [5.7038, 0.5151, 10.957], [7.6315, 3.3172, 12.538], [3.7899, -0.3203, 14.0696], [9.5036, 0.5069, 10.9734], [11.4125, 3.3291, 12.4517], [7.5262, -0.1009, 14.1986], [13.3314, 0.5481, 10.947], [5.7508, -3.0379, 12.585], [11.3912, -0.0326, 14.1554], [17.1541, 0.5261, 10.956], [9.5413, -2.9427, 12.5661], [15.1927, -0.2392, 14.1269], [3.8485, 2.2073, 14.4688]]}}}, "across [0-11]": {"the hops in one period of r²SCAN's route, each in some orientation and sense": [7, 6], "limiting hop": {"r²SCAN": 7, "PBEsol": 7, "RPBE": 7}, "migration barrier, eV": {"r²SCAN": 1.75, "PBEsol": 1.69, "RPBE": 1.6, "spread": "0.16 eV, or 9% of their mean size"}, "form 1 isn't on this route, whose barrier from its own lowest form is, in eV": {"r²SCAN": 1.66, "PBEsol": 1.64, "RPBE": 1.46}, "activation energy, with its formation, eV": {"r²SCAN": 2.66, "PBEsol": 2.36, "RPBE": 1.96, "spread": "0.70 eV, or 30% of their mean size"}, "rates": {"r²SCAN unstable mode, i THz": 2.0, "r²SCAN Vineyard prefactor from form 1, in the fixed cell, THz": 36.0, "prefactor in a method with another limiting hop or lowest form, from r²SCAN's vibrations of those, as used, THz": {"PBEsol": 6.1}, "log10 of the passages over one such saddle each way, per second, over the number of defects in the lowest form": {"100 °C": {"r²SCAN": -10.1, "PBEsol": -10.0, "RPBE": -8.0, "spread": 2.1}, "300 °C": {"r²SCAN": -1.9, "PBEsol": -2.1, "RPBE": -0.5, "spread": 1.6}, "400 °C": {"r²SCAN": 0.4, "PBEsol": 0.1, "RPBE": 1.6, "spread": 1.5}}}, "log10 of the defect's own diffusion coefficient at 300 °C, in cm²/s": {"r²SCAN": -17.4, "PBEsol": -17.2, "RPBE": -15.6}, "log10 of δD, in cm³/s": {"100 °C": {"r²SCAN": -45.4, "PBEsol": -42.6, "RPBE": -36.9, "spread": 8.5}, "300 °C": {"r²SCAN": -32.8, "PBEsol": -31.4, "RPBE": -27.4, "spread": 5.4}, "400 °C": {"r²SCAN": -29.4, "PBEsol": -28.3, "RPBE": -24.9, "spread": 4.5}}, "limiting saddle, in r²SCAN": {"moving atoms": [{"element": "Ni", "off the straight line": 0.3, "neighbours": {"Si": "1 at 2.19, 1 at 2.33", "Ni": "2 at 2.35"}, "Bader charge": -0.23}, {"element": "Si", "off the straight line": 0.0, "neighbours": {"Ni": "1 at 2.19", "Si": "2 at 2.45, 1 at 2.93"}, "Bader charge": 0.32}, {"element": "Si", "off the straight line": 0.1, "neighbours": {"Ni": "2 at 2.36", "Si": "1 at 2.45, 1 at 2.48, 1 at 2.61, 1 at 2.66, 1 at 2.74"}, "Bader charge": 0.1}, {"element": "Si", "off the straight line": 0.1, "neighbours": {"Ni": "2 at 2.36", "Si": "1 at 2.45, 1 at 2.48, 1 at 2.61, 1 at 2.66, 1 at 2.74"}, "Bader charge": 0.1}], "structure": {"elements, in order": "Si25Ni10Si35Ni16", "positions": [[1.9043, 0.5742, 6.5], [11.4256, -1.1484, 7.312], [13.3299, -2.8708, 8.124], [11.4256, -4.5933, 8.936], [0.0, 0.0, 9.7479], [5.7128, 0.5742, 6.5], [15.2342, -1.1484, 7.312], [7.6171, 3.445, 8.124], [5.7128, 1.7225, 8.936], [3.8085, 0.0, 9.7479], [9.5214, 0.5742, 6.5], [9.5214, 5.1674, 7.312], [11.4256, 3.445, 8.124], [9.5214, 1.7225, 8.936], [7.6171, 0.0, 9.7479], [13.3299, 0.5742, 6.5], [3.8085, -1.1484, 7.312], [5.7128, -2.8708, 8.124], [13.3299, 1.7225, 8.936], [11.4256, 0.0, 9.7479], [17.1385, 0.5742, 6.5], [7.6171, -1.1484, 7.312], [9.5214, -2.8708, 8.124], [7.6171, -4.5933, 8.936], [15.2342, 0.0, 9.7479], [3.8085, 1.1483, 7.718], [11.4256, -2.2967, 9.3419], [7.6171, 1.1483, 7.718], [15.2342, -2.2967, 9.3419], [11.4256, 1.1483, 7.718], [9.5214, 4.0191, 9.3419], [15.2342, 1.1483, 7.718], [3.8085, -2.2967, 9.3419], [9.5214, -5.1675, 7.718], [7.6171, -2.2967, 9.3419], [13.3299, -1.7713, 10.545], [11.4163, -3.484, 11.352], [3.8086, 1.0674, 12.1995], [13.3299, -0.6736, 13.0222], [11.4885, -2.4311, 13.9157], [3.8086, 2.2944, 14.6065], [1.8642, 0.5431, 15.288], [7.6159, 4.5163, 10.5946], [5.7222, 2.8318, 11.352], [7.6128, 1.0302, 12.2108], [17.1668, -0.7036, 12.9597], [15.1714, -2.431, 13.9156], [7.6014, 2.129, 14.7247], [5.7529, 0.5431, 15.288], [11.429, 4.544, 10.5489], [9.515, 2.8289, 11.3697], [11.4223, 1.0455, 12.1775], [1.9267, -0.6867, 12.9752], [9.5586, 3.8394, 13.8826], [11.3043, 2.2095, 14.5685], [9.4523, 0.5156, 15.2888], [5.7095, -1.7718, 10.5489], [13.3299, 2.818, 11.3222], [15.2375, 1.0454, 12.1776], [5.6905, -0.6867, 12.9751], [3.8086, -2.4267, 13.8142], [15.3557, 2.2094, 14.5684], [13.3301, 1.8233, 15.8943], [9.5225, -1.7994, 10.5945], [7.6235, -3.4869, 11.3697], [9.5257, -5.2856, 12.2107], [9.4931, -0.7036, 12.9597], [7.5799, -2.4763, 13.8826], [9.5369, -4.1868, 14.7246], [17.2077, 0.5155, 15.2889], [1.9061, 0.5274, 10.9572], [13.3299, -2.9587, 12.4722], [9.5426, 6.1086, 14.117], [5.711, 0.5274, 10.9572], [7.61, 3.3058, 12.61], [3.8086, -0.07, 14.1915], [9.5163, 0.5255, 10.9501], [11.45, 3.3444, 12.5033], [7.5961, -0.2072, 14.1172], [13.3299, 0.5141, 10.9687], [5.6885, -2.9714, 12.5032], [11.3214, -0.114, 14.1184], [17.1435, 0.5255, 10.9501], [9.5285, -3.01, 12.61], [15.3387, -0.114, 14.1185], [3.8085, 6.0229, 15.3177]]}}}}, "for reference, copper's adatom on (111), calculated alike": {"migration barrier, eV": {"r²SCAN": 0.05, "PBEsol": 0.05, "RPBE": 0.05}, "activation energy, with its formation, eV": {"r²SCAN": 0.94, "PBEsol": 0.99, "RPBE": 0.75}}, "doubts": ["In r²SCAN the Ni vacancy on (311) forms for under 0.15 eV, so in equilibrium this face wouldn't stay as it was cut.", "In r²SCAN the Si vacancy on (311) forms for under 0.15 eV, so in equilibrium this face wouldn't stay as it was cut.", "Some of these results are doubtful; see the notes after them."], "notes_on_the_results": {"doubts": ["The potential's search left paths untried or unsettled that might be lower.", "On the potential it also had a lower form that was too wide, deep or tangled to be followed.", "In r²SCAN the Si adatom on (311) forms for under 0.15 eV, so in equilibrium this face wouldn't stay as it was cut."]}, "run_times": ["r²SCAN relaxation of the crystal, and its stresses in each functional, in the DFT code (3 atoms): 18 s on 16 vCPUs (AMD EPYC).", "r²SCAN relaxation of the clean face in the DFT code (17 atoms): 28 s on 16 vCPUs (Intel Xeon).", "r²SCAN relaxation (85 atoms): 33 s on 16 vCPUs (AMD EPYC).", "r²SCAN single point, with a search for lower electronic states, in the DFT code, 16 runs (85 to 86 atoms): 21 to 29 s each on one H100.", "PBEsol single point, with a search for lower electronic states, in the DFT code, 16 runs (85 to 86 atoms): 13 to 33 s each on one H100.", "RPBE single point, with a search for lower electronic states, in the DFT code, 16 runs (85 to 86 atoms): 13 to 19 s each on one H100.", "r²SCAN vibrations in the DFT code (85 atoms): 64 s on one H100.", "search for forms and paths on a learned potential (86 atoms): 8,489 s on 16 vCPUs (AMD EPYC).", "r²SCAN single points on proposed structures in the DFT code, 8 runs (86 atoms): 232 to 622 s each on 16 vCPUs (AMD EPYC, Intel Xeon).", "r²SCAN relaxation, 11 runs (86 atoms): 9 to 17 s each on one H100.", "r²SCAN climbing-image elastic band in the DFT code, 9 runs (86 atoms): 30 to 68 s each on one H100.", "r²SCAN vibrations, for some of the atoms, in the DFT code, 18 runs (86 atoms): 121 to 156 s each on one H100.", "search for forms and paths on a learned potential (86 atoms): 2,954 s on 32 vCPUs (Intel Xeon).", "r²SCAN single points on proposed structures in the DFT code, 2 runs (86 atoms): 18 s each on one H100."]}